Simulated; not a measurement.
{"formula": "NaCrF4", "space_group": "P2_1/c", "property": "band gap", "method": {"name": "HSE06, without phonons or spin–orbit coupling", "program": "dft", "known_error": "In our tests on 44 magnetic insulators of 3d metals, HSE06 missed the measured gap, mostly an edge of absorption, by 0.7 eV on average, and was usually too wide."}, "notes": ["HSE06's band edges were sought on its k-mesh, at points where the ground state's bands lie at or near their edges, and where its own levels pointed to a narrower gap. So a place that symmetry doesn't fix is usually taken from those bands, and is only rough.", "Excitations within a partly filled d shell can absorb light far below this gap.", "Coordinates of k are in the reciprocal axes of the conventional cell.", "The remaining notes are on the crystal's structure and ground state.", "r²SCAN+U can choose the wrong magnetic order, or give one to a crystal that really has none."], "caution": "The crystal's structure or ground state is in some doubt; see the notes after the results.", "values": {"band_gap_eV": 5.32, "gap_type": "indirect", "valence_top_at": "zone-boundary point k = (0.5, 0.5, 0)", "conduction_bottom_at": "Γ", "least_direct_gap_eV": 5.38, "least_direct_gap_at": "near k = (0.5, 0.4, 0)", "sizes_of_the_largest_moments_within_atomic_spheres_μB": {"Cr": 2.37}}, "structure": {"cell": {"a": 7.785, "b": 5.287, "c": 7.363, "beta": 100.58}, "sites": [["Na", "4e", 0.1404, 0.219, 0.3863], ["Cr", "4e", 0.3316, 0.7408, 0.2011], ["F", "4e", 0.1269, 0.5491, 0.188], ["F", "4e", 0.1966, 0.0225, 0.1226], ["F", "4e", 0.333, 0.6362, 0.95], ["F", "4e", 0.4547, 0.0685, 0.7964]], "relaxed_in": "r²SCAN+U (U = 1 eV on Cr)", "starting_structure": "a measured one from the Crystallography Open Database"}, "ground_state": {"method": "r²SCAN+U", "program": "dft", "energy_above_hull_meV_per_atom": 0, "band_gap_eV": 3.54, "magnetic_order": "antiferromagnetic"}, "notes_on_the_results": {"notes": ["The remaining notes are on the crystal's structure and ground state.", "In rougher runs, whose k-points may differ, another magnetic order has nearly the lowest one's energy, and a gap in r²SCAN+U that is about 0.4 eV narrower."]}, "run_times": {"this_property": ["HSE06 single point with band energies (24 atoms, 18 k-points, bands at 8 k-points, spin-polarised): 73 s on 16 vCPUs (AMD EPYC)."]}}